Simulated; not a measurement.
{"subject": "2H-WSe₂ with Re on 4.17% of the W sites (6.7×10²⁰ cm⁻³)", "series": ["Dopants on 4.17% of the W sites of 2H-WSe₂ (6.7×10²⁰ cm⁻³)", "Re on W in 2H-WSe₂"], "host": {"name": "2H-WSe₂", "space_group": "P6_3/mmc", "conventional_vectors_ang": {"a": [3.3, 0.0, 0.0], "b": [-1.65, 2.858, 0.0], "c": [0.0, 0.0, 13.151]}, "about": "Its lattice was relaxed beforehand in our DFT code, with r²SCAN+rVV10. It's the bulk layered crystal, and not a monolayer. Where the cell has several layers, only one holds a dopant.", "conduction_edge_at": "0.54 of the way from Γ to K", "valence_edge_at": "Γ"}, "cell": {"about": "One neutral dopant in a periodic cell with the undoped lattice, so the dopants form an ordered array, all of them substitutional, with no pairs, clusters or compensating defects. It doesn't show whether so much can be dissolved, or how much of it would be active in a real sample. In particular, one neutral dopant can't form a negative DX centre by taking another's electron.", "formula": "W23Se48Re", "nearest_dopants_apart_ang": 11.4, "vectors_ang": [[-9.9, -5.716, 0.0], [-9.9, 5.716, 0.0], [0.0, 0.0, -13.151]]}, "structure": {"method": "r²SCAN+rVV10 in VASP 6.6.1 (our patched build), on a k-mesh of 3×3×3, through Γ, with our own optimiser. PBEsol first relaxed 6 starts with no symmetry in a cell of 72 atoms: the dopant on its site, with its neighbours moved out or in, with a bond broken in either of two ways, and shaken. r²SCAN+rVV10 then relaxed the lowest few there, each with the symmetry that it nearly had, and the best once more with no symmetry and a bond stretched. A form with less symmetry is taken only if it's lower by about 0.03 eV. In r²SCAN+rVV10, a dopant whose valence differs from the replaced atom's began with a moment, and unless one is given lost it, or was lower without it. A hybrid's own relaxation, which wasn't run, might trap a carrier that this leaves free.", "site": "W site, beside 6 Se", "point_group": "mm2", "keeps_the_site's_symmetry": false, "dopant's_move_ang": 0.16, "bonds_ang": ["Se 2.481", "Se 2.481", "Se 2.537", "Se 2.537", "Se 2.537", "Se 2.537"], "moment_bohr_magnetons": 0.95, "the_replaced_atom's_bonds_ang": ["Se 2.533", "Se 2.533", "Se 2.533", "Se 2.533", "Se 2.533", "Se 2.533"], "atoms_near_the_dopant_ang": ["Re 0.000 0.000 0.000", "Se 0.000 1.800 1.708", "Se 0.000 1.800 -1.708", "Se -1.601 -1.111 1.624", "Se -1.601 -1.111 -1.624", "Se 1.601 -1.111 1.624", "Se 1.601 -1.111 -1.624", "W 1.630 2.706 0.000", "W -1.630 2.706 0.000", "W -3.294 -0.161 0.000", "W 3.294 -0.161 0.000", "W 1.653 -3.084 0.000", "W -1.653 -3.084 0.000", "Se 3.293 1.746 1.665", "Se 3.293 1.746 -1.664", "Se -3.293 1.746 1.665", "Se -3.293 1.746 -1.664"], "other_forms": [{"energy_over_it_eV": 0.03, "site": "W site, beside 6 Se", "point_group": "-6m2", "keeps_the_site's_symmetry": true, "dopant's_move_ang": 0.0, "bonds_ang": ["Se 2.517", "Se 2.517", "Se 2.517", "Se 2.517", "Se 2.517", "Se 2.517"]}], "notes": ["Another site or form lies close, and the other methods might prefer it."]}, "lattice_strain": {"method": "r²SCAN+rVV10 in VASP 6.6.1 (our patched build): the doped cell's stress, less the undoped cell's and corrected for the plane waves' cutoff and the forces left on its atoms, over the host's stiffness. This is the strain that would free the cell, to first order, averaged over the dopant's orientations. It includes the free carriers' own effect. The bands below are at the undoped lattice, and the gap's further change is the undoped host's under this strain, in r²SCAN+rVV10.", "known_error": "Against measured lattices, for 17 dopants in Si, Ge, diamond, GaAs, GaSb and two oxides, the median error in the strain over the dopants' density was 0.25 Å³, or 9%, with every sign right, which passed our check. In those oxides, Nb's in SrTiO₃ was 1% too large, and Sn's in In₂O₃ 37% too small. It has no layered host.", "mean_linear_strain_percent": -0.004, "by_axis_percent": {"across c": 0.017, "along c": -0.045}, "linear_strain_over_the_dopants'_density_ang3": -0.06, "gap's_further_change_eV": -0.002}, "bands": {"method": "Each method is a self-consistent run in VASP 6.6.1 (our patched build) on the structure above, with a Gaussian smearing of 0.08 eV and no spin–orbit coupling. Our own script unfolds its orbitals by projecting them on the host's Bloch states. A doped cell's band edge is where most of the weight of the host's edge state has gone, so the dopant's own states may lie in the gap beyond it. Where the dopant splits degenerate states, an edge or valley is the mean of those that fold onto one k-point of the cell. Changes are from the same cell with no dopant, and an edge's own shift is against the mean potential at the cores of the host's atoms beyond the dopant's neighbours. A share on an atom is that of the weight within all the atoms' spheres. Carriers count as free where over half of their orbital (or 35%, if that gives a whole number of them) lies on the host's few states nearest the edge, or nearly all on its nearest dozen, and the edge itself holds some. Two filled orbitals that share one such state evenly count as one. The plane waves reach 330 eV, with the PAW files Re_pv, Se_GW and W_sv. Levels are from the doped cell's valence edge, and their ranges are over the k-points that were run. The dopant's own are the states with over a quarter of their weight on it, within the energies that were looked at.", "known_error": "Which of a dopant's carriers are bound, and its own levels, weren't checked against measurements, and one dopant in a cell can't be a mixture of charge states. Mo on 6.25% of In₂O₃'s In sites has no free electrons here in HSE06, though measured Mo-doped films have 2 to 5×10²⁰ cm⁻³. In our tests on F in ZnO and Al in Si, a cutoff of 620 eV with finer grids moved the meta-GGAs' change of gap, Fermi level and mass by at most 1%. For Al in 54 atoms of Si, a finer k-mesh moved HSE06's by 3%, 1% and under 1%. The array's shape matters. For 147 dopants in two shapes of cell, scaled to one concentration, r²SCAN's change of gap differed by a median of 0.012 eV (28% of it), and for one in ten by over 0.04 eV, or more than its own size. ", "r²SCAN, a meta-GGA": {"k_mesh": "3×3×3, through Γ", "spin": "It was started with a moment, and the array's moments are all parallel. An edge's level is the two spins' mean.", "outcome": "It gives no free carriers.", "moment_bohr_magnetons": {"cell": 0.96, "in_the_dopant's_sphere": 0.44, "in_its_neighbours'": 0.07}, "undoped_gap_eV": 1.136, "gap_change_eV": 0.018, "conduction_edge": {"shift_eV": -0.014, "weight_kept_percent": 81, "on_the_dopant_percent": 7.9, "split_in_the_majority_spin_between": [{"shift_eV": -0.508, "weight_percent": 13}, {"shift_eV": 0.005, "weight_percent": 69}, {"shift_eV": 0.13, "weight_percent": 12}], "minority_spin_over_majority_eV": -0.076}, "valence_edge": {"shift_eV": -0.032, "weight_kept_percent": 97, "on_the_dopant_percent": 4.1, "minority_spin_over_majority_eV": 0.035}, "gap_between_the_cell's_filled_and_empty_bands_at_the_k_points_run_eV": 0.062, "next_valleys": [{"band": "conduction", "at": "0.25 of the way from K to H", "from_the_edge_when_undoped_eV": 0.255, "change_eV": 0.009}, {"band": "valence", "at": "K", "from_the_edge_when_undoped_eV": 0.225, "change_eV": -0.013}], "impurity_bands_in_the_gap": [{"spin": "majority", "mean_eV": 0.86, "range_eV": [0.65, 0.96], "filled_percent": 97, "on_the_dopant_percent": 32, "on_its_neighbours_percent": 14, "can_hold_electrons": 1}], "dopant's_own_levels": [{"shell": "d", "lies": "in the gap", "spin": "majority", "mean_eV": 0.87, "range_eV": [0.65, 0.96], "filled_percent": 97, "on_the_dopant_percent": 32}], "energies_looked_at_eV": [-1.2, 2.3], "notes": ["The cell's own gap is narrower than that between these edges, since other states lie between them."]}, "TASK, a meta-GGA made for band gaps": {"k_mesh": "3×3×3, through Γ", "spin": "It was started with a moment, and the array's moments are all parallel. An edge's level is the two spins' mean.", "outcome": "It gives no free carriers.", "moment_bohr_magnetons": {"cell": 0.99, "in_the_dopant's_sphere": 0.55, "in_its_neighbours'": 0.04}, "undoped_gap_eV": 1.395, "gap_change_eV": 0.0, "conduction_edge": {"shift_eV": -0.032, "weight_kept_percent": 73, "on_the_dopant_percent": 7.2, "split_in_the_minority_spin_between": [{"shift_eV": -0.171, "weight_percent": 32}, {"shift_eV": -0.043, "weight_percent": 9}, {"shift_eV": 0.022, "weight_percent": 31}, {"shift_eV": 0.118, "weight_percent": 19}], "minority_spin_over_majority_eV": -0.081}, "valence_edge": {"shift_eV": -0.032, "weight_kept_percent": 97, "on_the_dopant_percent": 4.5, "minority_spin_over_majority_eV": 0.041}, "gap_between_the_cell's_filled_and_empty_bands_at_the_k_points_run_eV": 0.21, "next_valleys": [{"band": "conduction", "at": "0.25 of the way from K to H", "from_the_edge_when_undoped_eV": 0.096, "change_eV": null}, {"band": "valence", "at": "K", "from_the_edge_when_undoped_eV": 0.222, "change_eV": -0.015}], "impurity_bands_in_the_gap": [{"spin": "majority", "mean_eV": 0.93, "range_eV": [0.73, 1.03], "filled_percent": 100, "on_the_dopant_percent": 33, "on_its_neighbours_percent": 14, "can_hold_electrons": 1}], "dopant's_own_levels": [{"shell": "d", "lies": "in the gap", "spin": "majority", "mean_eV": 0.94, "range_eV": [0.73, 1.03], "filled_percent": 100, "on_the_dopant_percent": 33}, {"shell": "d", "lies": "in the conduction band", "spin": "minority", "mean_eV": 1.68, "range_eV": [1.55, 1.88], "filled_percent": 0, "on_the_dopant_percent": 30}], "energies_looked_at_eV": [-1.1, 2.6], "notes": ["The cell's own gap is narrower than that between these edges, since other states lie between them."]}, "LAK, a meta-GGA made for gaps and bonding": {"k_mesh": "3×3×3, through Γ", "spin": "It was started with a moment, and the array's moments are all parallel. An edge's level is the two spins' mean.", "outcome": "It gives no free carriers.", "moment_bohr_magnetons": {"cell": 1.0, "in_the_dopant's_sphere": 0.58, "in_its_neighbours'": 0.06}, "undoped_gap_eV": 1.201, "gap_change_eV": 0.023, "conduction_edge": {"shift_eV": -0.011, "weight_kept_percent": 84, "on_the_dopant_percent": 6.9, "split_in_the_majority_spin_between": [{"shift_eV": -0.673, "weight_percent": 10}, {"shift_eV": 0.005, "weight_percent": 73}, {"shift_eV": 0.125, "weight_percent": 11}], "minority_spin_over_majority_eV": -0.064}, "valence_edge": {"shift_eV": -0.034, "weight_kept_percent": 96, "on_the_dopant_percent": 4.7, "minority_spin_over_majority_eV": 0.054}, "gap_between_the_cell's_filled_and_empty_bands_at_the_k_points_run_eV": 0.304, "next_valleys": [{"band": "conduction", "at": "0.25 of the way from K to H", "from_the_edge_when_undoped_eV": 0.262, "change_eV": null}, {"band": "valence", "at": "K", "from_the_edge_when_undoped_eV": 0.222, "change_eV": -0.016}], "conduction_band_at_the_level_that_one_electron_for_each_dopant_would_reach": {"slope_over_the_undoped_band's": 0.92, "with_only_the_seven_nearest_put_down_to_the_array": 0.92, "with_the_array's_own_slowing": 0.91, "weight_kept_percent": 82, "on_the_dopant_percent": 11.0, "mostly_in_its_shell": "d", "on_the_replaced_atom_when_undoped_percent": 3.2}, "impurity_bands_in_the_gap": [{"spin": "majority", "mean_eV": 0.75, "range_eV": [0.55, 0.84], "filled_percent": 100, "on_the_dopant_percent": 31, "on_its_neighbours_percent": 14, "can_hold_electrons": 1}], "dopant's_own_levels": [{"shell": "d", "lies": "in the gap", "spin": "majority", "mean_eV": 0.75, "range_eV": [0.55, 0.84], "filled_percent": 100, "on_the_dopant_percent": 31}], "energies_looked_at_eV": [-1.1, 2.4], "notes": ["The cell's own gap is narrower than that between these edges, since other states lie between them."]}, "no_result": {"HSE06": "It wasn't run in this cell."}, "agreement": "The methods agree on the number of free carriers. At the undoped lattice the gap widens in r²SCAN and LAK, and changes by no more than 0.01 eV in TASK."}, "run_times": ["PBEsol relaxation of a doped cell in VASP, 6 runs (72 atoms): 837 to 1,358 s each on 16 vCPUs (AMD EPYC).", "r²SCAN+rVV10 relaxation of a doped cell in VASP, 5 runs (72 atoms): 1,118 to 10,757 s each on 32 vCPUs (AMD EPYC).", "r²SCAN bands of the doped cell in VASP (72 atoms): 821 s on 32 vCPUs (AMD EPYC).", "r²SCAN bands of the undoped cell in VASP (72 atoms): 679 s on 32 vCPUs (AMD EPYC).", "TASK bands of the doped cell in VASP (72 atoms): 1,339 s on 32 vCPUs (Intel Xeon).", "TASK bands of the undoped cell in VASP (72 atoms): 361 s on 32 vCPUs (Intel Xeon).", "LAK bands of the doped cell in VASP (72 atoms): 1,335 s on 32 vCPUs (Intel Xeon).", "LAK bands of the undoped cell in VASP (72 atoms): 622 s on 32 vCPUs (AMD EPYC).", "r²SCAN+rVV10 stress of the doped cell in VASP (72 atoms): 4,552 s on 32 vCPUs (AMD EPYC).", "r²SCAN+rVV10 stress of the undoped cell in VASP (72 atoms): 601 s on 32 vCPUs (AMD EPYC)."]}